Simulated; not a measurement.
{"formula": "AuAsO4", "space_group": "C2/c", "property": "point defect", "of": {"defect": "Si on As's site"}, "method": {"name": "r²SCAN supercell at one k-point, searched from several starting structures in PBEsol, corrected for its size, and set against HSE06's band edges", "program": "VASP 6.6.1, with our DFT code for the band edges and the permittivity, and pydefect 0.10.1 for the correction", "known_error": "Twenty-four acceptors' levels were 0.26 eV from measured ones on average, and mostly too deep; formation energies were 0.5 eV off for Schottky and Frenkel pairs, nearly all in halides, and a like calculation of neutral oxygen vacancies was 0.8 eV off."}, "notes": ["Charges from +1 to −1 were calculated, in a supercell of 48 atoms whose images lie 9.8 Å apart. There, at one mean-value k-point, away from Γ, VASP relaxed seven defect structures with PBEsol, and then, with r²SCAN, the best at each charge that the defect held. A relaxation stops, often at its first step in the second functional, once it is predicted to gain under 4 meV more in the first or 8 meV in the second, and that gain is counted. One that runs out of steps may have up to 50 meV left. The size correction (after Kumagai and Oba) uses a static permittivity of 5.1 to 6.9 by axis.", "The remaining notes are on the crystal's structure and ground state.", "In our tests on compounds of Rh, Ir, Pd, Pt or Au with oxygen or a halogen, the gap in r²SCAN was typically 30 to 50% narrower than HSE06's, which may itself be too wide."], "caution": "Some of these results are doubtful; see the notes after them.", "structure": {"cell": {"a": 8.031, "b": 5.879, "c": 7.849, "beta": 96.33}, "sites": [["Au", "4c", 0.25, 0.25, 0], ["As", "4e", 0, 0.0658, 0.25], ["O", "8f", 0.0212, 0.2291, 0.0743], ["O", "8f", 0.1808, 0.0861, 0.7826]], "relaxed_in": "r²SCAN", "starting_structure": "a calculated one from the Materials Project"}, "values": {"host_band_gap_eV": 3.72, "stable_charges": [0, -1], "transition_levels": [{"charges": "0/-1", "above_valence_band_eV": 1.58, "below_conduction_band_eV": 2.13}], "formation_energy_with_fermi_level_at_valence_band_top_eV": {"+1": 2.51, "0": 2.28, "-1": 3.86}, "formation_energy_with_fermi_level_in_mid_gap_eV": 2.0, "growth_for_these_energies": {"chemical_potentials_from_elements_at_0_K_eV": {"Si": -8.22, "As": -3.18}, "in_equilibrium_with": ["elemental Au", "solid As₂O₅ from the Materials Project", "solid SiO₂ from the Materials Project"]}, "unpaired_electrons": {"0": 1, "-1": 0}, "capture_of_a_carrier": {"charge_before": 0, "captures": "electron", "zero_phonon_line_eV": 2.13, "relaxation_energy_eV": 0.28, "mean_phonon_energy_meV": 55, "huang_rhys_factor": 5.0, "classical_barrier_to_nonradiative_capture_eV": 3.11, "emission_peak_if_radiative_eV": 1.86, "emission_width_at_300_K_eV": 0.33}}, "ground_state": {"method": "r²SCAN", "program": "our DFT code", "energy_above_hull_meV_per_atom": 0, "magnetic_order": "none"}, "notes_on_the_results": {"notes": ["Aligned by the mean electrostatic potential, HSE06's valence-band top lies 0.89 eV below r²SCAN's, and its conduction-band bottom 0.52 eV above r²SCAN's, whose gap is 2.31 eV with the supercell's settings. These values leave out spin–orbit coupling, which widens the ground state's gap by 0.02 eV. Unless it is said below, a deep level stays put while those edges move, so its depth changes by that edge's shift.", "No positive state was found to be stable in the gap (though the crossing (+1/0) lies only 0.24 eV inside the valence band).", "At a charge of −1, it has 4 O at 1.64 Å, where As had 4 O at 1.70 Å. At a charge of 0, with one unpaired electron and 66% of the atoms' spin on four O, it has 4 O at 1.63 Å, where As had 4 O at 1.70 Å.", "By these energies the crystal can't form from O₂ at 1000 K and 1 bar (−1.10 eV for O), so the growth that needs the least of that gas is taken, whether or not it is the best.", "At a charge of 0 the defect can capture an electron from the conduction-band bottom, which frees 2.13 eV. The atoms then move, by 1.3 amu^½ Å in mass-weighted distance, and give 0.28 eV to phonons, so the emission peaks at 1.86 eV. Of that relaxation, 0.17 eV is the correction for the cell's size, mostly for the ions' polarisation beyond it. The motion and its forces are only those within the cell. By the forces that set off that motion, the phonons' mean energy is 55 meV, and so the Huang–Rhys factor is 5.0. That makes the band 0.29 eV wide at half its height in the cold, and 0.33 eV at 300 K. The two states' parabolas cross 3.1 eV up, which is the classical barrier to capture without light. Any error in HSE06's gap passes into these energies. Stiff modes rule the phonons' mean energy, so the Huang–Rhys factor is a lower bound. The electron is taken from its band's edge, though by this method it first traps itself in this crystal, by 0.61 eV, which would lower the zero-phonon line by as much. In our tests in GaN, this method's emission peaks were 0.15 to 0.9 eV too low.", "At a charge of +1, where it isn't stable, the last carriers may be the band's own, which only so small a cell holds near the defect. Only the nearest neighbours are listed, so longer bonds may be left out. HSE06 often makes so wide a gap too narrow, by a few tenths of an eV or, in the widest, by over 2 eV, so levels may lie further from one edge or both than is given, and one just inside the true gap may be missed. The edges' error also passes into the formation energies of charged states, and of those with a shallow or localised carrier."]}, "run_times": {"this_property": ["Our DFT code, r²SCAN single point (12 atoms, 48 k-points): 9 s on 4 vCPUs (AMD EPYC).", "Our DFT code, HSE06 single point with band energies (12 atoms, 48 k-points, bands at 3 k-points): 54 s on 16 vCPUs (AMD EPYC).", "Our DFT code, r²SCAN single point with band energies (12 atoms, 108 k-points, bands at 4 k-points): 12 s on 4 vCPUs (AMD EPYC).", "Our DFT code, r²SCAN DFPT Γ-point phonons, permittivity and Born charges with their ground state (12 atoms, 96 k-points, further k-points of its own for the field's response): 31 s on 16 vCPUs (AMD EPYC).", "pydefect, finite-size charge corrections, 14 runs: 2 to 4 s each on 4 vCPUs, summing to 38 s.", "Its runs, timed or not, include those on the perfect crystal, and any on an element, but not those behind its hull of competing phases."]}}